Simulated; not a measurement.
{"formula": "Zn3Ti2O7", "space_group": "Cmc2_1", "property": "spin–orbit splittings at the band edges", "method": {"name": "r²SCAN with spin–orbit coupling", "program": "dft", "known_error": "In our tests on 11 semiconductors with no atom heavier than tellurium, r²SCAN's split-off energies were typically 5% under the measured ones (in Carrier and Wei, arXiv:cond-mat/0403409), while its gaps are usually too narrow, and its spin splittings have had only one test against measurement (Sakano et al., arXiv:1205.3005)."}, "notes": ["The bands, and so the gap, were made self-consistent with spin–orbit coupling, with no atom moved.", "Coordinates of k are in the reciprocal axes of the conventional cell.", "The remaining notes are on the crystal's structure and ground state.", "The gap in r²SCAN is typically 20 to 30% too narrow, by our tests."], "structure": {"cell": {"a": 18.09, "b": 5.168, "c": 5.225}, "sites": [["Zn", "4a", 0, 0.2442, 0], ["Zn", "8b", 0.1991, 0.2717, 0.0772], ["Ti", "8b", 0.1037, 0.2527, 0.5421], ["O", "4a", 0, 0.1319, 0.5875], ["O", "8b", 0.0779, 0.4283, 0.2042], ["O", "8b", 0.1299, 0.0777, 0.8441], ["O", "8b", 0.2046, 0.3588, 0.4567]], "relaxed_in": "r²SCAN", "starting_structure": "a calculated one from the Alexandria database"}, "values": {"r²SCAN_gap_without_the_coupling_eV": 2.96, "r²SCAN_gap_with_the_coupling_eV": 2.95, "valence_top_at": "near k = (1, 0.44, 0.01)", "conduction_bottom_at": "zone-boundary point k = (1, 0, 0)", "valence_spin_splitting_meV": 7, "conduction_spin_splitting_meV": 0, "conduction_spin_splitting_coefficient_α_eV_Å": "under 0.05"}, "ground_state": {"method": "r²SCAN", "program": "dft", "energy_above_hull_meV_per_atom": 68, "magnetic_order": "none"}, "notes_on_the_results": {"notes": ["Without the coupling, neither edge is a threefold level that lies clear of the other bands, so no split-off energy is given.", "Spins at the valence edge: the band's two branches lie 7.3 meV apart. The edge lies 0.187 Å⁻¹ from the zone-boundary point k = (0.5, 0.5, 0), where time reversal makes them meet, and 55 meV higher than the band there. That is more than the splitting, so the edge has been moved by something else, and no linear coefficient describes it. Close to that point the band's branches part by 2αk, with α of 0.12 eV Å along [3 1 0] and next to nothing across it, which doesn't count as the edge's.", "Spins at the conduction edge: the band's two branches lie within 1 meV of each other. Near the zone-boundary point k = (1, 0, 0) they have no splitting that is linear in k, or one with a coefficient under 0.05 eV Å."]}, "run_times": {"this_property": ["r²SCAN+SOC single point with band energies (24 atoms, 36 k-points, with a search for the band edges over many further k-points): 64 s on 16 vCPUs (AMD EPYC)."]}}